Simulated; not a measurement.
{"formula": "Mg4Se3S", "space_group": "Pmn2_1", "property": "orbital make-up of the electronic states", "method": {"name": "r²SCAN+rVV10, with Löwdin's projections of the states", "program": "our DFT code", "known_error": "In our tests on 61 crystals, our DFT code and VASP agreed within 0.05 eV on a centre and 1 point on a share nine times in ten, but another choice of orbitals often changes a share by 10 to 60% of itself, and typically moves a centre by 0.1 eV, or by 0.3 for an early metal's d and 0.7 for a metal's p."}, "notes": ["Our DFT code projects the states on free atoms' orbitals, made orthogonal by Löwdin's method, and our own script averages over energy, so counts and shares are approximate.", "A shell's centre is the mean energy of the middle 80% of its filled states, over all its element's atoms, and its marks are the means around their 10% and 90% points. Its count includes its share of the bonds, so a formally empty shell has one too.", "Energies are from the valence-band top, and states are counted down to −17 eV. A shell may have gaps between its marks, so its centre is a mean and needn't be a level. Weight in a distant band can pull a mark far out, and the centre too.", "The shares of the highest filled and the lowest empty state are means over any states that are degenerate with them. Those within 0.3 eV can differ, since a flatter band nearby can outweigh that state.", "These states are calculated without spin–orbit coupling, which would split Se 4p.", "The remaining notes are on the crystal's structure and ground state.", "The gap in r²SCAN+rVV10 is typically 20 to 30% too narrow, by our tests."], "caution": "Some of these results are doubtful; see the notes after them.", "values": {"filled_shells": {"Se 4p": {"electrons_per_atom": 5.4, "centre_eV": -1.28, "lower_mark_eV": -2.8, "upper_mark_eV": -0.4}, "S 3p": {"electrons_per_atom": 5.5, "centre_eV": -1.8, "lower_mark_eV": -2.9, "upper_mark_eV": -0.7}}, "shares_within_0.3_eV_of_the_valence_band_top_percent": {"Se 4p": 87, "S 3p": 11, "the rest": 2}, "shares_within_0.3_eV_of_the_conduction_band_bottom_percent": {"Se 4p": 3, "S 3p": 1, "the rest": 96}, "shares_of_the_highest_filled_state_percent": {"Se 4p": 81, "S 3p": 18, "the rest": 2}, "shares_of_the_lowest_empty_state_percent": {"the rest": 100}}, "structure": {"cell": {"a": 8.321, "b": 7.206, "c": 6.701}, "sites": [["Mg", "2a", 0, 0.1542, 0], ["Mg", "2a", 0, 0.8302, 0.4825], ["Mg", "4b", 0.243, 0.6711, 0.0005], ["Se", "2a", 0, 0.1629, 0.6163], ["Se", "4b", 0.2492, 0.3322, 0.1168], ["S", "2a", 0, 0.8315, 0.1164]], "relaxed_in": "r²SCAN+rVV10", "starting_structure": "a calculated one from the Alexandria database"}, "ground_state": {"method": "r²SCAN+rVV10", "program": "our DFT code", "energy_above_hull_meV_per_atom": 29, "magnetic_order": "none"}, "notes_on_the_results": {"notes": ["The rest of the states lies in shells that aren't named, such as most elements' outer s, or in no orbital, as between the atoms. At the conduction-band bottom it is so large that the named shells are a poor description. Most metals' empty p shells aren't projected on, so their neighbours' counts and shares take in part of that weight.", "The remaining notes are on the crystal's structure and ground state.", "Learned potentials relaxed some other structures of this formula and put them higher, and DFT didn't calculate them, so one may still be lower."]}, "run_times": {"this_property": ["Our DFT code, r²SCAN+rVV10 single point with density of states (16 atoms, 48 k-points, 504-point k-mesh for the density of states): 60 s on 16 vCPUs (Intel Xeon)."]}}